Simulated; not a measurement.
{"formula": "FrNbBr6", "space_group": "C2/c", "property": "relaxed structure and formation energy", "method": {"name": "r²SCAN+rVV10", "program": "dft", "known_error": "On compounds with a large volume per atom in our tests, it missed measured formation enthalpies by 0.06 eV per atom and volumes by 1.7% on average."}, "notes": ["A learned potential took the relaxation's first steps, and DFT finished it. No distortion of lower symmetry was looked for, except any that an order of spins or orbitals brings, so the crystal may be unstable against one.", "The values with spin–orbit coupling rest on a further run, with no atom moved. All the others leave it out.", "The hull is built from a list of measured and predicted phases of these elements, in the same method. Most of those were relaxed by a learned potential and then loosely by DFT, which in a few left the potential's cell as it was.", "A label such as Br1 counts that element's sites, in the structure's order.", "The formation energy is relative to bcc Fr (a calculated form, as the solid has never been made), bcc Nb and solid Br₂.", "Our list of phases has no other structure of this formula, so none was compared.", "Nearly all the compounds of Fr from which the hull is built are copies of like elements' compounds, so a missing competing phase is likelier than usual.", "Francium has no stable isotope, so this crystal is radioactive.", "The gap of a halide in r²SCAN+rVV10 is typically 25 to 35% too narrow, by our tests.", "With spin–orbit coupling a gap in r²SCAN+rVV10 is usually too narrow, so it needn't be nearer the real one than the gap without."], "values": {"formation_energy_eV_per_atom": -1.316, "energy_above_hull_meV_per_atom": 0, "band_gap_eV": 1.78, "gap_is_direct": false, "least_direct_gap_eV": 1.82, "density_g_per_cm3": 4.98, "volume_Å3_per_atom": 33.14, "magnetic_order": "none", "formation_energy_with_spin_orbit_eV_per_atom": -1.314, "band_gap_with_spin_orbit_eV": 1.61, "least_direct_gap_with_spin_orbit_eV": 1.64, "dimensions_of_bonding": 3, "is_polar": false, "nearest_neighbours_Å": {"Nb–Br": 2.52, "Fr–Br": 3.75}, "neighbours": {"Fr": "12 Br at 3.75 to 3.85 Å [FrBr₁₂ anticuboctahedron]", "Nb": "6 Br (2 at 2.52 and 4 at 2.53 Å) [NbBr₆ octahedron]", "Br1": "1 Nb at 2.53 Å and 2 Fr at 3.81 and 3.85 Å", "Br2": "1 Nb at 2.52 Å and 2 Fr at 3.79 and 3.83 Å", "Br3": "1 Nb at 2.53 Å and 2 Fr at 3.75 and 3.79 Å"}, "lowest_mixture_of_other_formulas": [{"formula": "NbBr5", "space_group": "Pnma", "share_of_atoms": 0.45, "formation_energy_eV_per_atom": -1.008, "structure_is_from": "the Materials Project"}, {"formula": "Fr2NbBr6", "space_group": "Fm-3m", "share_of_atoms": 0.45, "formation_energy_eV_per_atom": -1.566, "structure_is_by_analogy": true}, {"formula": "FrBr3", "space_group": "Pnma", "share_of_atoms": 0.1, "formation_energy_eV_per_atom": -1.066, "structure_is_by_analogy": true}], "energy_above_that_mixture_meV_per_atom": -50}, "structure": {"cell": {"a": 12.74, "b": 6.59, "c": 12.885, "beta": 101.39}, "sites": [["Fr", "4e", 0, 0.0996, 0.25], ["Nb", "4c", 0.25, 0.25, 0], ["Br", "8f", 0.0769, 0.3973, 0.8969], ["Br", "8f", 0.1505, 0.0643, 0.5377], ["Br", "8f", 0.2141, 0.4157, 0.1668]], "relaxed_in": "r²SCAN+rVV10", "before_relaxation": {"source": "a guess, made by putting other elements into another crystal's structure, with its cell estimated from like compounds, by learned potentials and a fit to DFT's volumes", "space_group": "C2/c", "cell": {"a": 12.84, "b": 6.827, "c": 12.983, "beta": 101.77}, "sites": [["Fr", "4e", 0, 0.0945, 0.25], ["Nb", "4c", 0.25, 0.25, 0], ["Br", "8f", 0.0772, 0.3957, 0.8967], ["Br", "8f", 0.1504, 0.0581, 0.5342], ["Br", "8f", 0.2145, 0.4058, 0.1681]]}}, "notes_on_the_results": {"notes": ["The relaxed crystal is itself among the listed phases, one built by analogy with a form of CsNbBr₆.", "No moments survive from a start with parallel spins.", "The band gap is indirect, from a point near k = (0, 0.13, 0) to the zone-boundary point k = (0.5, 0.5, −0.5). The least direct gap lies at the zone-boundary point k = (0.5, 0.5, −0.5). Here k is in the reciprocal axes of the conventional cell."]}, "run_times": {"relaxation_and_ground_state": ["The learned potential PET-MAD, first guess at the structure, which DFT may not use (16 atoms): 11 s on 4 vCPUs (AMD EPYC).", "r²SCAN+rVV10 single point, 2 runs (16 atoms): 27 s (72 k-points) and 47 s (24 k-points, spin-polarised) on 16 vCPUs (Intel Xeon).", "r²SCAN+rVV10 single point (16 atoms, 15 k-points): 81 s on 4 vCPUs (Intel Xeon).", "r²SCAN+rVV10 relaxation (16 atoms, 24 k-points, 7 steps): 2.2 min on 16 vCPUs (Intel Xeon).", "r²SCAN+rVV10 single point with band energies, 2 runs (16 atoms, 24 k-points): 27 s (bands at 64 k-points) and 28 s (bands at 37 k-points) on 16 vCPUs (Intel Xeon).", "r²SCAN+rVV10+SOC single point with band energies, 2 runs (16 atoms, 15 k-points): 46 s (bands at 11 k-points) and 13 min (with a search for the band edges over many further k-points) on 16 vCPUs.", "Together these used 4.9 vCPU-hours."]}}